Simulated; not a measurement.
{"formula": "SrIr2Sn2", "space_group": "I4/mmm", "property": "Bader charges", "method": {"name": "r²SCAN, with Bader's analysis of the density", "program": "our DFT code", "known_error": "In our tests on over 100 crystals, our DFT code's and VASP's mean charges of an element differed by 0.01 e in the median, and by about 0.3 e at most, in perchlorates, where our DFT code's match a calculation with all the electrons."}, "notes": ["A Bader charge is not an oxidation state: in a salt it's usually smaller, and in an alloy it also counts how the atoms share the space.", "Our own script averages the atoms' charges, and gives any maximum of the density on a bond between two like atoms of a non-metal or metalloid to those atoms.", "Electrons between the atoms, as in an electride, count as an atom's unless the density has a maximum there.", "The values leave out spin–orbit coupling."], "structure": {"cell": {"a": 4.428, "c": 11.51}, "sites": [["Sr", "2a", 0, 0, 0], ["Ir", "4d", 0, 0.5, 0.25], ["Sn", "4e", 0, 0, 0.3703]], "relaxed_in": "r²SCAN", "starting_structure": "a calculated one from the Open Quantum Materials Database"}, "values": {"mean_charges_e": {"Sr": 1.42, "Ir": -0.98, "Sn": 0.27}, "mean_basin_volumes_Å3": {"Sr": 19.1, "Ir": 24.6, "Sn": 22.3}}, "ground_state": {"method": "r²SCAN", "program": "our DFT code", "energy_above_hull_meV_per_atom": 49, "magnetic_order": "none"}, "notes_on_the_results": {"notes": ["The remaining notes are on the crystal's structure and ground state.", "The crystal lies 49 meV per atom above another structure of this formula, one from OQMD in space group P4/nmm."]}, "run_times": {"this_property": ["Our DFT code, r²SCAN single point with Bader charges (5 atoms, 864 k-points): 31 s on 4 vCPUs (Intel Xeon)."]}}